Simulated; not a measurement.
{"formula": "Ba2Au4Ge3Si", "space_group": "P-4m2", "property": "orbital make-up of the electronic states", "method": {"name": "r²SCAN, with Löwdin's projections of the states", "program": "our DFT code", "known_error": "In our tests on 61 crystals, our DFT code and VASP agreed within 0.05 eV on a centre and 1 point on a share nine times in ten, but another choice of orbitals often changes a share by 10 to 60% of itself, and typically moves a centre by 0.1 eV, or by 0.3 for an early metal's d and 0.7 for a metal's p."}, "notes": ["Our DFT code projects the states on free atoms' orbitals, made orthogonal by Löwdin's method, and our own script averages over energy, so counts and shares are approximate.", "A shell's centre is the mean energy of the middle 80% of its filled states, over all its element's atoms, and its marks are the means around their 10% and 90% points. Its count includes its share of the bonds, so a formally empty shell has one too.", "Energies are from the Fermi level, and states are counted down to −12 eV, or −17 for Ba 5p, Ge 4s, Ge 4p and Si 3p. A shell may have gaps between its marks, so its centre is a mean and needn't be a level. Weight in a distant band can pull a mark far out, and the centre too.", "Densities of states are of both spins, and are converged to about 5%, except beside narrow peaks and in dips. Those at the Fermi level are averaged over about 0.1 eV, so beside a steep edge they take in its tail.", "The rest of the states lies in shells that aren't named, such as most elements' outer s, or in no orbital, as between the atoms. Most metals' empty p shells aren't projected on, so their neighbours' counts and shares take in part of that weight.", "The empty d shell of Ba is projected on for the shares, and not for the counts.", "The d shell of Ba is wide enough to take in part of the neighbours' states, so its weight at the Fermi level can be too high.", "These states are calculated without spin–orbit coupling, which would split Au 5d and Ba 5p."], "values": {"filled_shells": {"Ba 5p": {"electrons_per_atom": 6.0, "centre_eV": -13.35, "lower_mark_eV": -13.5, "upper_mark_eV": -12.1}, "Au 5d": {"electrons_per_atom": 9.6, "centre_eV": -4.99, "lower_mark_eV": -6.2, "upper_mark_eV": -3.4}, "Ge 4s": {"electrons_per_atom": 1.7, "centre_eV": -8.34, "lower_mark_eV": -10.3, "upper_mark_eV": -2.4}, "Ge 4p": {"electrons_per_atom": 3.2, "centre_eV": -2.98, "lower_mark_eV": -6.6, "upper_mark_eV": -0.4}, "Si 3p": {"electrons_per_atom": 3.1, "centre_eV": -3.14, "lower_mark_eV": -7.3, "upper_mark_eV": -0.5}}, "states_at_the_fermi_level_per_eV_per_atom": 0.41, "mean_states_per_eV_per_atom_in_ranges_from_the_fermi_level": {"−1.5 to 0 eV": 0.48, "−0.3 to 0 eV": 0.47, "0 to 0.3 eV": 0.4, "0 to 1.5 eV": 0.32}, "shares_at_the_fermi_level_percent": {"Ge 4p": 41, "Ba 5d": 21, "Au 5d": 13, "Si 3p": 11, "Ge 4s": 4, "the rest": 12}, "states_at_the_fermi_level_per_eV_per_atom_of_its_element": {"Ba 5d": 0.42, "Au 5d": 0.13, "Ge 4s": 0.053, "Ge 4p": 0.55, "Si 3p": 0.44}}, "structure": {"cell": {"a": 4.605, "c": 10.57}, "sites": [["Ba", "2g", 0, 0.5, 0.2511], ["Au", "1a", 0, 0, 0], ["Au", "1b", 0.5, 0.5, 0], ["Au", "2g", 0, 0.5, 0.6161], ["Ge", "1c", 0.5, 0.5, 0.5], ["Ge", "2g", 0, 0.5, 0.871], ["Si", "1d", 0, 0, 0.5]], "relaxed_in": "r²SCAN", "starting_structure": "a calculated one from the Alexandria database"}, "ground_state": {"method": "r²SCAN", "program": "our DFT code", "energy_above_hull_meV_per_atom": 43, "magnetic_order": "none"}, "notes_on_the_results": {"notes": ["Within 1.5 eV of the Fermi level the density of states, per eV and atom and averaged over about 0.1 eV, is highest (0.52) at −0.90 eV. It stays above half of that from −2.83 to +0.58 eV, which reaches beyond those 1.5 eV. Within 1.5 eV of the Fermi level it is lowest (0.24) at +0.65 eV."]}, "run_times": {"this_property": ["Our DFT code, r²SCAN single point with density of states, 2 runs (10 atoms, 256 k-points, 1,372-point k-mesh for the density of states): 36 s each on 16 vCPUs (AMD EPYC).", "Of these, the runs added for the analysis of the shells (methods run: r²SCAN) used 9.6 vCPU-minutes.", "Of these, the runs added for the analysis of the Fermi level (methods run: r²SCAN) used 9.6 vCPU-minutes.", "A calculation may also rest on runs that weren't added for it."]}}